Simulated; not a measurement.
{"formula": "Ni3S2", "space_group": "R32", "property": "relaxed structure and ground state", "method": {"name": "PBEsol", "program": "VASP 6.6.1", "in_general": "The crystal is relaxed with density functional theory in VASP, a plane-wave PAW code, using PBEsol, a GGA functional, with spin. DFT starts from a learned potential's guess (PET-MAD or PET-OMat) where that lies near the starting structure, and from the starting structure too where the guess goes far. A few collinear magnetic orders are tried wherever a moment survives, and the relaxation keeps the starting symmetry unless such an order lowers it. All this is at 0 K, for perfectly ordered crystals, without zero-point energy, spin–orbit coupling, a Hubbard U or long-range dispersion forces. VASP gives the energies, forces and stresses, and our own optimiser moves the atoms and the cell, with the stress corrected for the finite cutoff."}, "values": {"volume_Å3_per_atom": 12.85, "density_g_per_cm3": 6.21, "formation_energy_eV_per_atom": -0.456, "band_gap_eV": 0.0, "magnetic_order": "none"}, "structure": {"cell": {"a": 5.641, "c": 6.995}, "sites": [["Ni", "9d", 0.7447, 0, 0], ["S", "6c", 0, 0, 0.2473]], "relaxed_in": "PBEsol", "starting_structure": "a measured one from the Crystallography Open Database", "before_relaxation": {"space_group": "R32", "cell": {"a": 5.746, "c": 7.135}, "sites": [["Ni", "9d", 0.747, 0, 0], ["S", "6c", 0, 0, 0.245]]}}, "measured": ["Measured at an unlisted temperature: a = 5.746 Å and c = 7.135 Å (Fleet, American Mineralogist 62, 341, 1977; COD 9000564). The relaxed volume is 5.5% smaller. In the measured cell, the relaxed fractional coordinates put every atom within 0.02 Å of its measured place."], "notes_on_the_results": {"notes": ["Relaxed Ni₃S₂: space group R32, 5 atoms in the primitive cell, 12.85 Å³ per atom, 6.21 g/cm³", "Neighbours: Ni has 4 S (2 at 2.22 and 2 at 2.25 Å) and 4 Ni (2 at 2.45 and 2 at 2.49 Å) [NiS₄ tetrahedron, angles 100 to 127°]. S has 6 Ni (3 at 2.22 and 3 at 2.25 Å).", "Formation energy: −0.456 eV per atom, from ferromagnetic fcc Ni (space group Fm-3m) and orthorhombic S₈ (space group Fddd).", "Magnetism: no moments. No lower state came from starting with parallel spins.", "Band gap (PBEsol): none, so it is a metal. The density of states at the Fermi level, averaged over about 0.1 eV, is 0.38 per eV per atom."]}, "run_times": {"this_calculation": ["The learned potential PET-OMat, first guess at the structure, which DFT may not use (5 atoms): 16 s on 4 vCPUs (Intel Xeon).", "VASP, PBEsol single point, 4 runs (5 atoms): from 14 s (108 k-points, spin-polarised, light settings) to 29 s (686 k-points) on 16 vCPUs, summing to 82 s.", "The learned potential PET-OMat, finite-difference Hessian to precondition DFT's relaxation, 2 runs (5 atoms): 8 to 9 s each on 4 vCPUs.", "VASP, PBEsol relaxation, 2 runs (5 atoms, 3 steps): 31 s (500 k-points) and 81 s (686 k-points) on 16 vCPUs.", "VASP, PBEsol single point with band energies (5 atoms, 686 k-points, bands at 213 k-points): 52 s on 16 vCPUs (AMD EPYC).", "Together these used 68 vCPU-minutes."]}}